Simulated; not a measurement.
{"material": "amorphous Mg₀.₆Zr₀.₄O₁.₄ on Ga₂AsP", "family": "amorphous insulators on silicon, germanium and other cubic channels", "design": {"channel": "Ga2AsP", "host": "Mg", "guest": "Zr", "share": 0.4, "nitrogen": 0}, "what": "one cell of amorphous Mg₀.₆Zr₀.₄O₁.₄", "formula": "Mg28Zr19O66", "method": "Quenched from the melt with the learned potential PET-MAD, which also gave the vibrations, and relaxed with its cell in r²SCAN (our DFT code). The gap with vibrations is from one snapshot, so its difference from the gap at rest is noisy. A gap is at Γ. It passes over one filled level for every 20 anions, and up to as many empty ones that are spread over fewer than ten atoms. The optical permittivity is from r²SCAN in VASP.", "check_against_measurements": {"summary": "This method failed its check, against internal photoemission from one group on 12 channels and photoemission from seven groups on silicon. Between channels, a change in the insulator's conduction edge over the channel's valence edge was 0.68 eV off (root mean square), where 0.5 was allowed and predicting no change gives 0.70. A change of insulator was 0.69 eV off for electrons, against 0.64, and 0.87 for holes, against 0.92. Without silica, both were about twice as far off as predicting no change. Against internal photoemission, the conduction edges of insulators other than silica lay 0.5 eV too low on silicon, on average, and 0.5 eV too high on germanium. Barriers for holes were 0.7 eV too high on average, and Al₂O₃'s and HfO₂'s on silicon 0.9 to 2.3 eV too high. Nine of the alloy channels weren't compared, SiGe among them. The channel's gap, which the barrier for electrons subtracts, is unchecked, as are the density, the permittivity and the bonds.", "properties": {}}, "caveats": ["By our own rule, a cell is partly crystallised if its cations' strongest Bragg peak is over half a perfect crystal's. Glassy ones have 0.15 to 0.4 of it, and some lie between.", "The hybrid's gaps of these glasses can miss those of real films by about 2 eV either way. Silica's is 9.9 eV against a measured 8.9 (Afanas'ev and Stesmans, 2000)."], "quench_ps": 14.7, "partly_crystallised": false, "density_g_cm3": 4.16, "optical_permittivity_zz": 3.645, "gap_ev": {"r2scan": 4.229, "hse06": 5.278, "dielectric_dependent_pbe0": 6.26, "dielectric_dependent_pbe0_with_vibrations": 5.985}, "cations": {"Mg": {"anions_around": 4.857, "median_bond_angstrom": 2.04}, "Zr": {"anions_around": 6.158, "median_bond_angstrom": 2.116}}, "largest_force_left_ev_angstrom": 0.032, "structure_from_learned_potential": {"lattice_angstrom": [[11.156, 0.0, 0.0], [0.0, 11.156, 0.0], [0.0, 0.0, 11.156]], "sites_fractional": [["Zr", 0.8649, 0.4092, 0.0055], ["Mg", 0.2057, 0.8348, 0.4013], ["Mg", 0.2137, 0.1879, 0.7084], ["Mg", 0.1154, 0.6902, 0.5986], ["Mg", 0.6215, 0.9373, 0.2735], ["O", 0.5214, 0.2224, 0.1698], ["O", 0.8719, 0.7738, 0.2167], ["O", 0.3592, 0.8405, 0.4943], ["Mg", 0.8001, 0.5902, 0.5306], ["Zr", 0.6496, 0.0688, 0.7944], ["O", 0.0186, 0.8829, 0.009], ["O", 0.6538, 0.6162, 0.4241], ["Mg", 0.5725, 0.5562, 0.0068], ["O", 0.2248, 0.2558, 0.267], ["O", 0.5809, 0.6583, 0.8532], ["O", 0.711, 0.3812, 0.3155], ["O", 0.8438, 0.7587, 0.8611], ["O", 0.7426, 0.9432, 0.6686], ["O", 0.4666, 0.4118, 0.0238], ["Mg", 0.1456, 0.234, 0.9748], ["O", 0.6913, 0.4304, 0.9674], ["Zr", 0.5286, 0.5534, 0.7138], ["Mg", 0.6902, 0.1079, 0.065], ["Mg", 0.6449, 0.3666, 0.1492], ["O", 0.0661, 0.1458, 0.1172], ["O", 0.4258, 0.3453, 0.3528], ["Zr", 0.2658, 0.2516, 0.4574], ["O", 0.1202, 0.2004, 0.5546], ["O", 0.3501, 0.5942, 0.7117], ["Mg", 0.884, 0.4257, 0.3544], ["O", 0.5405, 0.0709, 0.6508], ["Zr", 0.7059, 0.7765, 0.7464], ["Mg", 0.8106, 0.186, 0.2628], ["O", 0.6716, 0.0965, 0.3225], ["O", 0.3112, 0.2388, 0.0226], ["O", 0.8701, 0.4057, 0.5336], ["O", 0.8659, 0.7335, 0.6191], ["Zr", 0.201, 0.8432, 0.1261], ["O", 0.3031, 0.5061, 0.1837], ["Zr", 0.9533, 0.046, 0.0214], ["O", 0.8387, 0.1737, 0.6203], ["Mg", 0.3891, 0.0013, 0.5696], ["O", 0.5873, 0.4386, 0.5843], ["Mg", 0.9219, 0.6244, 0.7605], ["Mg", 0.0709, 0.4506, 0.8471], ["O", 0.5971, 0.9191, 0.4508], ["O", 0.8387, 0.03, 0.1602], ["O", 0.6083, 0.8955, 0.8596], ["O", 0.5758, 0.7173, 0.6228], ["Mg", 0.0638, 0.3074, 0.212], ["Mg", 0.3355, 0.3864, 0.9041], ["O", 0.5602, 0.1394, 0.9374], ["O", 0.0763, 0.6869, 0.1156], ["O", 0.3645, 0.1035, 0.42], ["O", 0.7072, 0.7125, 0.0607], ["O", 0.5744, 0.9714, 0.1056], ["Mg", 0.1419, 0.525, 0.0957], ["Zr", 0.1503, 0.9342, 0.8074], ["O", 0.7579, 0.5473, 0.7103], ["O", 0.3044, 0.994, 0.1296], ["O", 0.4233, 0.5943, 0.3914], ["O", 0.1087, 0.9291, 0.2685], ["O", 0.9509, 0.5626, 0.9249], ["O", 0.13, 0.67, 0.4198], ["O", 0.9865, 0.9717, 0.733], ["Zr", 0.6908, 0.0708, 0.5088], ["Zr", 0.5703, 0.8147, 0.0182], ["O", 0.285, 0.7469, 0.2489], ["Mg", 0.9593, 0.242, 0.5064], ["Mg", 0.5148, 0.1814, 0.3466], ["Mg", 0.5727, 0.3156, 0.9045], ["O", 0.0857, 0.8589, 0.5341], ["O", 0.3442, 0.2701, 0.6186], ["O", 0.1949, 0.3322, 0.8085], ["O", 0.0547, 0.375, 0.038], ["O", 0.0727, 0.5444, 0.6945], ["O", 0.2561, 0.8468, 0.9431], ["Mg", 0.9297, 0.1399, 0.7727], ["Zr", 0.2948, 0.6832, 0.8649], ["Mg", 0.5157, 0.2705, 0.6423], ["Zr", 0.7869, 0.3645, 0.6858], ["O", 0.5814, 0.533, 0.1944], ["O", 0.4326, 0.6968, 0.0283], ["O", 0.0786, 0.1092, 0.8762], ["Zr", 0.7291, 0.6441, 0.251], ["O", 0.867, 0.5971, 0.37], ["O", 0.8116, 0.0841, 0.9042], ["O", 0.9467, 0.2625, 0.3341], ["O", 0.8604, 0.9901, 0.4369], ["O", 0.7894, 0.2632, 0.1022], ["O", 0.2258, 0.435, 0.4907], ["Mg", 0.4327, 0.0953, 0.0592], ["Mg", 0.2322, 0.4472, 0.6642], ["Mg", 0.9273, 0.9302, 0.2811], ["Zr", 0.3741, 0.3368, 0.1654], ["O", 0.47, 0.3997, 0.7901], ["O", 0.6048, 0.2297, 0.4929], ["O", 0.2685, 0.0192, 0.7119], ["O", 0.8497, 0.5414, 0.1343], ["O", 0.6578, 0.2562, 0.7574], ["O", 0.5719, 0.768, 0.2594], ["Mg", 0.1951, 0.0855, 0.227], ["Mg", 0.4305, 0.6454, 0.206], ["O", 0.2248, 0.5402, 0.9339], ["O", 0.9084, 0.337, 0.821], ["Mg", 0.005, 0.65, 0.2835], ["Zr", 0.2383, 0.5457, 0.3568], ["Zr", 0.5695, 0.449, 0.4041], ["Zr", 0.9257, 0.9028, 0.5823], ["Zr", 0.511, 0.757, 0.4534], ["Zr", 0.9067, 0.7125, 0.031], ["O", 0.1672, 0.7598, 0.7563], ["O", 0.08, 0.4828, 0.2674]]}, "structure_after_r2scan": {"lattice_angstrom": [[10.867, -0.225, 0.029], [-0.225, 11.31, 0.136], [0.029, 0.136, 11.274]], "sites_fractional": [["Zr", 0.8697, 0.4152, 0.0041], ["Mg", 0.2123, 0.8332, 0.3911], ["Mg", 0.2086, 0.1853, 0.717], ["Mg", 0.1559, 0.6943, 0.5984], ["Mg", 0.6246, 0.9463, 0.2801], ["O", 0.5199, 0.233, 0.1732], ["O", 0.8758, 0.7713, 0.213], ["O", 0.3527, 0.8301, 0.5059], ["Mg", 0.796, 0.589, 0.5311], ["Zr", 0.6411, 0.0678, 0.8007], ["O", 0.0234, 0.8823, 0.9967], ["O", 0.651, 0.6265, 0.4238], ["Mg", 0.5735, 0.5649, 0.0086], ["O", 0.219, 0.2506, 0.269], ["O", 0.5424, 0.6524, 0.8457], ["O", 0.7111, 0.406, 0.3185], ["O", 0.8345, 0.7511, 0.859], ["O", 0.7435, 0.9456, 0.6783], ["O", 0.4618, 0.4206, 0.0209], ["Mg", 0.1353, 0.2418, 0.9657], ["O", 0.691, 0.4357, 0.9752], ["Zr", 0.5242, 0.5418, 0.7031], ["Mg", 0.6899, 0.116, 0.0658], ["Mg", 0.6523, 0.3735, 0.1551], ["O", 0.0538, 0.1524, 0.1099], ["O", 0.4187, 0.345, 0.3551], ["Zr", 0.2598, 0.2347, 0.4607], ["O", 0.1128, 0.1778, 0.5616], ["O", 0.345, 0.5814, 0.697], ["Mg", 0.8922, 0.4281, 0.3589], ["O", 0.5388, 0.062, 0.6559], ["Zr", 0.6937, 0.7834, 0.7523], ["Mg", 0.8241, 0.1725, 0.2572], ["O", 0.6753, 0.1028, 0.3279], ["O", 0.303, 0.2478, 0.0248], ["O", 0.8782, 0.4016, 0.5369], ["O", 0.8458, 0.7324, 0.6225], ["Zr", 0.2069, 0.8452, 0.1211], ["O", 0.2993, 0.5074, 0.1875], ["Zr", 0.9531, 0.0404, 0.0146], ["O", 0.8391, 0.1688, 0.6241], ["Mg", 0.3851, 0.9931, 0.5752], ["O", 0.5751, 0.4356, 0.5711], ["Mg", 0.9152, 0.6257, 0.7573], ["Mg", 0.0803, 0.4693, 0.8465], ["O", 0.5917, 0.9196, 0.4531], ["O", 0.8345, 0.0225, 0.1562], ["O", 0.6033, 0.894, 0.8756], ["O", 0.5736, 0.7175, 0.6225], ["Mg", 0.0612, 0.3089, 0.2092], ["Mg", 0.3332, 0.3935, 0.9018], ["O", 0.5591, 0.1448, 0.9411], ["O", 0.0825, 0.6899, 0.1176], ["O", 0.3643, 0.0964, 0.4258], ["O", 0.7064, 0.7108, 0.0574], ["O", 0.5679, 0.9851, 0.1178], ["Mg", 0.1462, 0.5334, 0.0915], ["Zr", 0.1621, 0.9234, 0.8152], ["O", 0.748, 0.5328, 0.7092], ["O", 0.2916, 0.0074, 0.1114], ["O", 0.4148, 0.5958, 0.3905], ["O", 0.1074, 0.9274, 0.2618], ["O", 0.9597, 0.5726, 0.925], ["O", 0.1472, 0.6615, 0.4148], ["O", 0.9984, 0.9459, 0.7282], ["Zr", 0.6917, 0.0698, 0.5148], ["Zr", 0.5725, 0.8251, 0.0462], ["O", 0.3047, 0.773, 0.2449], ["Mg", 0.9603, 0.2424, 0.5082], ["Mg", 0.5178, 0.1868, 0.3504], ["Mg", 0.5738, 0.3203, 0.906], ["O", 0.0841, 0.8425, 0.52], ["O", 0.3398, 0.2669, 0.6162], ["O", 0.1893, 0.3379, 0.8065], ["O", 0.0601, 0.3826, 0.0393], ["O", 0.0732, 0.5573, 0.6919], ["O", 0.2695, 0.8359, 0.9454], ["Mg", 0.9309, 0.1007, 0.7581], ["Zr", 0.3311, 0.6864, 0.8609], ["Mg", 0.515, 0.2689, 0.6405], ["Zr", 0.7969, 0.3598, 0.691], ["O", 0.5728, 0.5359, 0.1978], ["O", 0.4385, 0.7019, 0.0388], ["O", 0.077, 0.1081, 0.8685], ["Zr", 0.7331, 0.6422, 0.252], ["O", 0.871, 0.5992, 0.3735], ["O", 0.8116, 0.0803, 0.901], ["O", 0.9462, 0.2624, 0.338], ["O", 0.8603, 0.9817, 0.4358], ["O", 0.7923, 0.267, 0.1074], ["O", 0.1992, 0.4107, 0.4911], ["Mg", 0.4301, 0.1068, 0.0619], ["Mg", 0.2236, 0.443, 0.658], ["Mg", 0.9258, 0.9241, 0.2804], ["Zr", 0.3719, 0.3426, 0.1632], ["O", 0.47, 0.3916, 0.7875], ["O", 0.6074, 0.2204, 0.4994], ["O", 0.2757, 0.0238, 0.7217], ["O", 0.8513, 0.5468, 0.1311], ["O", 0.6574, 0.2546, 0.759], ["O", 0.5831, 0.7756, 0.2521], ["Mg", 0.1838, 0.088, 0.2136], ["Mg", 0.4263, 0.6482, 0.2106], ["O", 0.2379, 0.5499, 0.9294], ["O", 0.9113, 0.3574, 0.83], ["Mg", 0.0117, 0.6524, 0.2826], ["Zr", 0.2299, 0.5232, 0.3617], ["Zr", 0.5593, 0.4614, 0.3972], ["Zr", 0.9285, 0.8892, 0.5761], ["Zr", 0.5089, 0.7573, 0.4571], ["Zr", 0.907, 0.7113, 0.0284], ["O", 0.209, 0.7698, 0.7467], ["O", 0.0689, 0.4802, 0.2675]]}, "run_times": ["r²SCAN and HSE06 on the channel's crystal in our DFT code (8 atoms): 49 s on 16 vCPUs (AMD EPYC).", "melt, quench and vibrations of the glass with PET-MAD, 6 runs (113 atoms): 1,947 to 2,046 s each on 4 vCPUs (AMD EPYC).", "r²SCAN relaxation of the glass in our DFT code, 6 runs (113 atoms): 136 to 338 s each on 16 vCPUs (AMD EPYC, Intel Xeon).", "levels of the glass in our DFT code, once with HSE06 and twice with dielectric-dependent PBE0, 6 runs (113 atoms): 216 to 600 s each on 16 vCPUs (AMD EPYC, Intel Xeon).", "melt and quench of the insulator on the channel with PET-MAD, 10 runs (237 atoms): 766 to 2,568 s each on 16 vCPUs (AMD EPYC, Intel Xeon).", "r²SCAN relaxation of the stack in our DFT code, 10 runs (237 atoms): 173 to 738 s each on 16 vCPUs (AMD EPYC, Intel Xeon)."]}